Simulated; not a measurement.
{"formula": "K4Mn3F12", "space_group": "I4_1/amd", "property": "band gap and magnetic moments under pressure", "method": {"name": "r²SCAN+U (U = 1.7 eV on Mn), from cells of slightly less and more volume with the shape and atoms relaxed, at 0 K", "program": "dft", "known_error": "In our tests of r²SCAN on nine mostly stiff crystals without moments, the gap's dE/d ln V was on average 1.0 eV from the measured one and its dE/dP 7 meV per GPa, though a soft crystal's error per GPa can be many times that, and those tests say nothing of a magnet's slopes."}, "notes": ["The remaining notes are on the crystal's structure and ground state.", "In our tests on five chlorides and bromides, the gap in r²SCAN with a U was up to 1.5 eV too narrow. We have tested no fluoride, whose gap may be several eV too narrow.", "r²SCAN+U can choose the wrong magnetic order, or give one to a crystal that really has none."], "caution": "Some of these results are doubtful; see the notes after them.", "values": {"gap_slope_with_pressure_meV_per_GPa": -33.3, "gap_slope_with_log_volume_eV": 1.39, "least_direct_gap_slope_with_log_volume_eV": 1.29, "log_moment_slope_with_log_volume": 0.06, "hydrostatic_bulk_modulus_GPa": 41.8}, "structure": {"origin_choice": 2, "cell": {"a": 8.356, "c": 16.31}, "sites": [["K", "16f", 0.2756, 0, 0], ["Mn", "4a", 0, 0.75, 0.125], ["Mn", "8e", 0, 0.25, 0.1205], ["F", "8e", 0, 0.25, 0.0035], ["F", "8e", 0, 0.25, 0.2346], ["F", "16h", 0, 0.0025, 0.8789], ["F", "16h", 0, 0.0299, 0.6305]], "relaxed_in": "r²SCAN+U (U = 1.7 eV on Mn)", "starting_structure": "a measured one from the Crystallography Open Database"}, "ground_state": {"method": "r²SCAN+U", "program": "dft", "energy_above_hull_meV_per_atom": 0, "band_gap_eV": 1.56, "magnetic_order": "antiferromagnetic"}, "notes_on_the_results": {"notes": ["With 2% less and more volume (steps of 0.02 in ln V), and the shape and atoms relaxed, in the same magnetic order, the pressure changes by +0.88 and −0.80 GPa, which is a bulk modulus of 41.8 GPa. Each 1% of volume changes a by 0.29% and c by 0.42%.", "The r²SCAN+U gap changes by −28 meV when squeezed and by +28 meV when stretched, so dE/d ln V is 1.39 eV and dE/dP is −33.3 meV per GPa.", "The least direct gap changes by −26 meV when squeezed and by +26 meV when stretched, so its dE/d ln V is 1.29 eV and its dE/dP is −30.9 meV per GPa.", "The integral of the spin density's size, which is 0.69 μB per atom, changes by −0.12% when squeezed and by +0.11% when stretched, so d ln m/d ln V is 0.06.", "Its elastic constants didn't settle whether the structure is mechanically stable, and these results are for it with its symmetry kept."]}, "run_times": {"this_property": ["r²SCAN+U relaxation in a fixed cell, 5 runs (38 atoms, 75 k-points, spin-polarised): from 47 s (2 steps) to 2.6 min (6 steps) on 16 vCPUs, summing to 8.6 min.", "r²SCAN+U single point with band energies, 3 runs (38 atoms, 75 k-points, bands at 17 k-points, spin-polarised): 42 to 54 s each on 16 vCPUs (AMD EPYC), summing to 2.4 min.", "Together these used 2.9 vCPU-hours."]}}